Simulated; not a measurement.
{"formula": "CeInSn2Br8", "space_group": "P2/m", "property": "Mössbauer parameters", "of": {"nucleus": "119Sn"}, "method": {"name": "r²SCAN", "program": "dft", "known_error": "In our tests its isomer shifts missed 27 measured ones by 0.12 mm/s on average, and its splittings were typically a quarter off, and too large for tin(II)."}, "notes": ["The parameters are for atoms at rest. Velocities are for the γ ray of 23.87 keV. They are calculated without the U, on the structure and in the magnetic order that r²SCAN+U gave. The splitting has the sign of eQVzz, for the excited level's tabulated quadrupole moment Q of −132 mb (Stone, IAEA, INDC(NDS)-0833, 2021).", "The hyperfine field rests on the calculated magnetic order, leaves out its orbital and dipolar parts, and isn't given as a value. At Sb in Pd₂MnSb it was 15% too large (Phys. Rev. C 13, OSTI 7362589).", "The isomer shift is against CaSnO₃ or SnO₂, from the density at the nucleus by a straight line that is fitted to the measured shifts of 27 sites. How well it ranks similar crystals hasn't been tested.", "Spin–orbit coupling is left out, which can move the gradients at and beside Ce, In and Sn. In our tests it moved some heavy elements' by next to nothing, and Bi's in Bi₂Se₃ by over half.", "The gradients are those of the magnetic state, whose order, uneven filling of the orbitals or slight distortion can give a site a gradient or an asymmetry that the structure's symmetry forbids.", "The remaining notes are on the crystal's structure and ground state.", "In our tests on UO₂, CeO₂ and CeF₃, the gap in r²SCAN+U was about 1 to 3 eV too narrow (against the measured gaps in Chen and Kaltsoyannis, J. Phys. Chem. C 126, 11426, 2022; Lukens et al., Chemical Science, 2023; and Itoh et al., Journal of Luminescence, 2009).", "r²SCAN+U can choose the wrong magnetic order, or give one to a crystal that really has none."], "caution": "The crystal's structure or ground state is in some doubt; see the notes after the results.", "structure": {"cell": {"a": 6.874, "b": 9.069, "c": 7.213, "beta": 91.01}, "sites": [["Ce", "1a", 0, 0, 0], ["In", "1b", 0, 0.5, 0], ["Sn", "2l", 0.5, 0.2563, 0.5], ["Br", "2m", 0.2422, 0, 0.6678], ["Br", "2n", 0.2719, 0.5, 0.635], ["Br", "4o", 0.2519, 0.2299, 0.1572]], "relaxed_in": "r²SCAN+U (U = 1 eV on Ce)", "starting_structure": "a calculated one from the Alexandria database"}, "values": {"sites": {"Sn": {"isomer_shift_mm_per_s": 4.19, "quadrupole_splitting_mm_per_s": 0.34, "Vzz_1e21_V_per_m2": -4.09, "asymmetry": 0.32, "Vzz_axis": "along b", "contact_hyperfine_field_T": null}}}, "ground_state": {"method": "r²SCAN+U", "program": "dft", "energy_above_hull_meV_per_atom": 55, "magnetic_order": "ferromagnetic", "kind_of_order_is_decided_in_this_method": false}, "notes_on_the_results": {"notes": ["At Sn the calculation gives a contact hyperfine field of −2.2 T, counted as positive along the crystal's net spin moment.", "By Löwdin's projections, Sn's valence shell holds 1.95 s and 1.38 p electrons, of which the p orbital along the axis of Vzz holds 0.49 electrons, and the two across it 0.45 each on average. These counts move charge from anions to cations, so they compare only between sites with like neighbours, and to about 0.03 electron. In our tests an imbalance of under 0.2 electron followed the gradient poorly. In a few test crystals an s electron was worth about +3.6 mm/s of shift, and a p electron −0.4.", "The remaining notes are on the crystal's structure and ground state.", "The magnetic order is undecided, since the lowest states are too close to rank with confidence.", "The electrons with a U may settle in several states, and this is the lowest that a search found in this cell."]}, "run_times": {"this_property": ["r²SCAN single point (12 atoms, 24 k-points, spin-polarised): 27 s on 4 vCPUs (AMD EPYC).", "r²SCAN single point, 2 runs (12 atoms, 90 k-points, spin-polarised): 33 to 56 s each on 16 vCPUs.", "r²SCAN single point with electric field gradients (12 atoms, 90 k-points, spin-polarised): 32 s on 16 vCPUs (AMD EPYC).", "Together these used 34 vCPU-minutes."]}}